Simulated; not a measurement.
{"series": "A molecule breaks one of a surface atom's bonds (the etchant: HF; the surface: amorphous Si₂N₂O with 1.7 NH₂, 3.4 OH and 3.4 NH per nm²; the site: 2; the bond: to *N (a back bond); the atom's end groups: (NH₂); the atom's bonds to the solid: 3)", "what_changes": "the proton's relay", "about": "These values are gathered from the members' own records, and the series may have further members that aren't given here. A pair of members is compared in the methods that have both. The methods disagree on it if two put it in opposite orders, each by more than any stated margin, and it's otherwise too close to tell if one is within that margin. Signs are counted likewise. A percentage is null where the mean size is within the margin. Agreement between methods doesn't show that they're right.", "quantities": [{"quantity": "the barrier from the lowest earlier minimum on the surface to the saddle, in eV"}, {"quantity": "the largest rise on the whole way from the reactants to the products, any desorption included, in eV"}, {"quantity": "the saddle's energy from the gas, in eV"}, {"quantity": "the adsorption energy, in eV", "methods_and_checks": ["Plane-wave PAW DFT on slabs in VASP 6.6.1, with no zero-point terms. A learned potential proposed the structures, r²SCAN+rVV10 converged them, and any other method is a single point on those. Where 17 saddles from the same search were set against experiments, mostly for small molecules on silicon and metals, r²SCAN+rVV10's energy from the gas was off by 0.38 eV on average (70% of their mean size), and too low in 16. Against seven measured activation energies of eliminations from silanes, halodisilanes and germanes in the gas, r²SCAN+rVV10 with zero-point terms was off by 0.18 eV on average (8%), and missed our mark on the changes between like reactions (0.28 eV off, or about 100% of their mean size). On those molecules ωB97M-V (7%) and CCSD(T) (5%) met our marks. The highest step of one atom's removal didn't predict the measured activation energies of eight whole etches of Si and SiO₂, and missed our mark. Three of those, all by halogens or their atoms, had a stage for which no path to a stable product was found, and the other five were off by 0.8 eV on average (about 80%). These checks, and any counts of repeated searches, are from calculations in our DFT code, another code. The quickest 26 of 28 steps that were searched afresh in both codes had the same sort of outcome, though in one a search found only a part of the path. Their r²SCAN+rVV10 barriers and other energies differed by a mean 0.018 eV (under 2%), and by at most 0.05 eV but for two reaction energies (0.13 and 0.28 eV), whose searches probably found different products. The other 2 weren't compared. RPBE has no dispersion term, so can put a state that dispersion binds, as it does a large adsorbed molecule, far too high. The methods' agreement is therefore also counted without it."]}, {"quantity": "the reaction energy, in eV", "methods_and_checks": ["Plane-wave PAW DFT on slabs in VASP 6.6.1, with no zero-point terms. A learned potential proposed the structures, r²SCAN+rVV10 converged them, and any other method is a single point on those. Where 17 saddles from the same search were set against experiments, mostly for small molecules on silicon and metals, r²SCAN+rVV10's energy from the gas was off by 0.38 eV on average (70% of their mean size), and too low in 16. Against seven measured activation energies of eliminations from silanes, halodisilanes and germanes in the gas, r²SCAN+rVV10 with zero-point terms was off by 0.18 eV on average (8%), and missed our mark on the changes between like reactions (0.28 eV off, or about 100% of their mean size). On those molecules ωB97M-V (7%) and CCSD(T) (5%) met our marks. The highest step of one atom's removal didn't predict the measured activation energies of eight whole etches of Si and SiO₂, and missed our mark. Three of those, all by halogens or their atoms, had a stage for which no path to a stable product was found, and the other five were off by 0.8 eV on average (about 80%). These checks, and any counts of repeated searches, are from calculations in our DFT code, another code. The quickest 26 of 28 steps that were searched afresh in both codes had the same sort of outcome, though in one a search found only a part of the path. Their r²SCAN+rVV10 barriers and other energies differed by a mean 0.018 eV (under 2%), and by at most 0.05 eV but for two reaction energies (0.13 and 0.28 eV), whose searches probably found different products. The other 2 weren't compared. RPBE has no dispersion term, so can put a state that dispersion binds, as it does a large adsorbed molecule, far too high. The methods' agreement is therefore also counted without it. A relay comes back unchanged, so it can't change this energy. Any differences here only show which forms of the surface and the product each case's search found."], "members": [{"member": "HF", "note": "Its own record lists a doubt. It's to the lowest product found. The path's own is -0.56 eV in r²SCAN+rVV10. ", "r²SCAN+rVV10": -0.81, "HSE06-D3(BJ)": -0.68, "rev-vdW-DF2": -0.6, "RPBE": -0.12}, {"member": "H₂O", "note": "Its own record lists a doubt. It's to the lowest product found. The path's own is -0.68 eV in r²SCAN+rVV10. ", "r²SCAN+rVV10": -0.81, "HSE06-D3(BJ)": -0.68, "rev-vdW-DF2": -0.6, "RPBE": -0.12}, {"member": "NH₃", "note": "Its own record lists a doubt. In its adsorbed complex a proton is shared or has passed to a base. It's to the lowest product found. The path's own is -0.59 eV in r²SCAN+rVV10. ", "r²SCAN+rVV10": -0.81, "HSE06-D3(BJ)": -0.68, "rev-vdW-DF2": -0.6, "RPBE": -0.12}, {"member": "a group of the surface", "note": "Its own record lists a doubt. It's to the lowest product found. The path's own is -0.56 eV in r²SCAN+rVV10. ", "r²SCAN+rVV10": -0.81, "HSE06-D3(BJ)": -0.68, "rev-vdW-DF2": -0.6, "RPBE": -0.12}, {"member": "none", "note": "Its own record lists a doubt. It's to the lowest product found. The path's own is -0.63 eV in r²SCAN+rVV10. ", "r²SCAN+rVV10": -0.81, "HSE06-D3(BJ)": -0.68, "rev-vdW-DF2": -0.6, "RPBE": -0.12}], "agreement": {"margin": 0.03, "all methods but RPBE": {"on_each_member's_sign": {"agree": 5, "disagree": 0}, "on_each_pair's_order": {"agree": 0, "disagree": 0, "too_close_to_tell": 10}}, "all methods": {"on_each_member's_sign": {"agree": 5, "disagree": 0}, "on_each_pair's_order": {"agree": 0, "disagree": 0, "too_close_to_tell": 10}}, "HSE06-D3(BJ) against r²SCAN+rVV10": {"on_each_member's_sign": {"agree": 5, "disagree": 0}, "on_each_pair's_order": {"agree": 0, "disagree": 0, "too_close_to_tell": 10}, "mean_difference": 0.13, "mean_absolute_difference_as_percent_of_the_mean_size": 16.0, "mean_absolute_difference_in_changes_between_members_as_percent_of_their_mean_size": null}, "rev-vdW-DF2 against r²SCAN+rVV10": {"on_each_member's_sign": {"agree": 5, "disagree": 0}, "on_each_pair's_order": {"agree": 0, "disagree": 0, "too_close_to_tell": 10}, "mean_difference": 0.21, "mean_absolute_difference_as_percent_of_the_mean_size": 25.9, "mean_absolute_difference_in_changes_between_members_as_percent_of_their_mean_size": null}, "RPBE against r²SCAN+rVV10": {"on_each_member's_sign": {"agree": 5, "disagree": 0}, "on_each_pair's_order": {"agree": 0, "disagree": 0, "too_close_to_tell": 10}, "mean_difference": 0.69, "mean_absolute_difference_as_percent_of_the_mean_size": 85.2, "mean_absolute_difference_in_changes_between_members_as_percent_of_their_mean_size": null}}}]}